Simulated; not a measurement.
{"formula": "Ca2Mg2CuP3", "space_group": "P6_3/mmc", "property": "Bader charges", "method": {"name": "r²SCAN, with Bader's analysis of the density", "program": "our DFT code", "known_error": "In our tests on over 100 crystals, our DFT code's and VASP's mean charges of an element differed by 0.01 e in the median, and by about 0.3 e at most, in perchlorates, where our DFT code's match a calculation with all the electrons."}, "notes": ["Sites are numbered by element in the order of the structure's list, and are given only where an element's atoms differ by 0.05 e or more.", "A Bader charge is not an oxidation state: in a salt it's usually smaller, and in an alloy it also counts how the atoms share the space.", "Our own script averages the atoms' charges, and gives any maximum of the density on a bond between two like atoms of a non-metal or metalloid to those atoms."], "structure": {"cell": {"a": 4.142, "c": 21.77}, "sites": [["Ca", "4e", 0, 0, 0.1615], ["Mg", "4f", "1/3", "2/3", 0.543], ["Cu", "2c", "1/3", "2/3", 0.25], ["P", "2d", "1/3", "2/3", 0.75], ["P", "4f", "1/3", "2/3", 0.0796]], "relaxed_in": "r²SCAN", "starting_structure": "a calculated one, made by putting other elements into a structure from the Materials Project or the Crystallography Open Database and relaxing it with the learned potential PET-OMat"}, "values": {"mean_charges_e": {"Ca": 1.45, "Mg": 1.61, "Cu": -0.04, "P": -2.03}, "charges_of_unlike_sites_e": {"P1": -1.42, "P2": -2.33}, "mean_basin_volumes_Å3": {"Ca": 13.6, "Mg": 6.2, "Cu": 16.5, "P": 35.2}}, "ground_state": {"method": "r²SCAN", "program": "our DFT code", "energy_above_hull_meV_per_atom": 15, "magnetic_order": "none"}, "notes_on_the_results": {"notes": ["The remaining notes are on the crystal's structure and ground state.", "At its size, the gap in r²SCAN is typically 20 to 40% too narrow, by our tests, and can be under half the real one."]}, "run_times": {"this_property": ["Our DFT code, r²SCAN single point with Bader charges (16 atoms, 162 k-points): 20 s on 4 vCPUs (AMD EPYC)."]}}